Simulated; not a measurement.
{"material": "Ta₅Sb₄ on Si(001)", "family": "metallic compounds on silicon and germanium", "design": {"semiconductor": "Si", "face": "(001)", "contact": "Ta5Sb4"}, "name": "Ta₅Sb₄ on Si(001)", "semiconductor": "Si", "semiconductor_face": "(001)", "contact": "Ta5Sb4", "contact_structure": "relaxed from COD 2008329", "contact_space_group": "I4/m", "spin": "none, so any magnetic order is left out", "terminating_element": null, "segregated_element": null, "method": "Periodic cells of alternating semiconductor and contact, each with two interfaces and its own orientation of the contact, which takes the strain. The learned potential PET-MAD chose each cell's endings and arrangement. Our DFT code then relaxed all but the semiconductor's middle in r²SCAN (PAW, 480 eV). A barrier joins r²SCAN's Fermi level to the bulk's HSE06 band edges through the electrostatic potential in that middle, with spin–orbit coupling in the valence edge. It and the interface energy are means of the cell's two interfaces. The interface energy is against the bulk semiconductor and the strained contact, whose strain energy is the learned potential's, at the chemical potentials given, which are in the middle of any range that is left free, and against the pure element for any added atoms. That with no reservoir has each cell at the potentials that favour it least, of those that the two crystals allow. A relaxation has settled once its forces are under 0.12 eV/Å and the next step promises under 0.03 eV, or once they are under 0.35 eV/Å and two steps have gained under 0.03 eV.", "check_against_measurements": {"summary": "This method failed its comparison with measurements on such contacts. Against published barriers of 12 compound contacts on Si and Ge, half of them sputtered nitrides and most with one reading, it was 0.30 eV off (root mean square). The difference between two contacts was 0.36 eV off, which is worse than the 0.26 eV of predicting none, and had the right sign in only 7 of 18 pairs that differ by 0.2 eV or more. Three of the nitrides, including the worst miss, had an amorphous layer at the interface, which the calculation lacks, but it fails without them too. SiGe and interface energies are unchecked. So these values are this method's, and aren't known to be a real contact's.", "properties": {}}, "notes": ["with one cell, the barrier is that of the arrangement found, and another search could give a different one", "every interface is clean and at 0 K; the search lets the outer 3 to 4 Å of each crystal mix, which for a reactive metal can take up most or all of the contact, as that may be only 11 Å thick", "the search is short and can miss the lowest arrangement, and the barriers have no image lowering or band bending", "the k-mesh is shifted to leave out the zone's centre, so states at a band's very edge aren't sampled; a negative barrier means that the Fermi level lies in the band, and its size is rough", "VASP supplied the band edges' small steps from the k-mesh to the true extrema, and the spin–orbit shift"], "electron_barrier_eV": 0.45, "hole_barrier_eV": 0.67, "hse06_band_gap_eV": 1.12, "interface_energy_J_per_m2": 1.28, "interface_energy_with_no_reservoir_J_per_m2": 1.36, "values_are": "means over the cells", "cells_without_a_result": 0, "barrier_standard_error_eV": 0.14, "barrier_standard_error_is": "from the 0.14 eV by which such a contact's cells usually scatter", "chemical_potentials_against_the_elements_eV": {"Si": 0.0, "Ta": -0.19, "Sb": -0.23}, "cells": [{"contact_face": "(101)", "contact_strains_percent": [5.6, -0.3], "area_angstrom2": 59.2, "formula": "Sb16Si63Ta23", "electron_barrier_eV": 0.45, "hole_barrier_eV": 0.67, "interface_energy_J_per_m2": 1.28, "depth_of_the_deepest_atom_whose_bonding_differs_from_the_bulks_angstrom": 4.5, "k_mesh": [4, 4, 1], "largest_force_eV_per_angstrom": 0.073, "relaxation_settled": true, "thickest_mixed_layer_angstrom": 1.1, "contact_atoms": 39, "contact_atoms_over_3.6_angstrom_from_the_semiconductors": 20, "structure_from_the_learned_potential": {"lattice_angstrom": [[7.693, 0.0, 0.0], [0.0, 7.693, 0.0], [-1.15, 1.476, 34.914]], "species": ["Ta", "Sb", "Ta", "Sb", "Ta", "Sb", "Si", "Ta", "Ta", "Si", "Si", "Si", "Ta", "Si", "Si", "Si", "Si", "Si", "Si", "Si", "Si", "Si", "Si", "Si", "Si", "Si", "Si", "Si", "Si", "Si", "Si", "Si", "Si", "Si", "Si", "Si", "Si", "Si", "Si", "Si", "Si", "Si", "Si", "Si", "Si", "Si", "Si", "Si", "Si", "Si", "Si", "Si", "Si", "Si", "Si", "Si", "Si", "Si", "Si", "Si", "Si", "Si", "Si", "Si", "Si", "Si", "Si", "Si", "Si", "Si", "Si", "Sb", "Si", "Ta", "Ta", "Ta", "Sb", "Ta", "Sb", "Ta", "Sb", "Sb", "Ta", "Ta", "Ta", "Ta", "Sb", "Sb", "Ta", "Sb", "Sb", "Ta", "Ta", "Ta", "Ta", "Sb", "Sb", "Ta", "Sb", "Sb", "Ta", "Ta"], "cartesian_positions_angstrom": [[6.841, 3.771, -12.065], [4.401, 5.36, -11.961], [1.087, 1.15, -11.752], [7.873, 6.297, -11.389], [1.948, 3.656, -10.845], [3.71, 1.062, -10.502], [7.224, 2.218, -10.053], [2.656, 6.091, -9.728], [4.965, 3.613, -9.851], [7.411, 4.793, -9.384], [1.688, 1.89, -8.844], [5.232, 6.041, -8.972], [7.552, 7.556, -8.934], [5.709, 1.748, -8.335], [2.047, 4.111, -7.843], [2.08, 7.514, -7.644], [5.734, 3.92, -7.33], [5.704, 7.432, -7.146], [3.751, 3.851, -6.131], [3.735, 0.008, -6.018], [0.122, 3.889, -6.232], [0.117, -0.033, -6.116], [3.846, 5.77, -4.76], [3.846, 1.923, -4.76], [0.0, 5.77, -4.76], [0.0, 1.923, -4.76], [5.77, 1.923, -3.4], [5.77, 5.77, -3.4], [1.923, 1.923, -3.4], [1.923, 5.77, -3.4], [5.77, 3.846, -2.04], [5.77, 7.693, -2.04], [1.923, 3.846, -2.04], [1.923, 7.693, -2.04], [0.0, 0.0, -0.68], [0.0, 3.846, -0.68], [3.846, 0.0, -0.68], [3.846, 3.846, -0.68], [0.0, 1.923, 0.68], [0.0, 5.77, 0.68], [3.846, 1.923, 0.68], [3.846, 5.77, 0.68], [1.923, 5.77, 2.04], [1.923, 1.923, 2.04], [5.77, 5.77, 2.04], [5.77, 1.923, 2.04], [1.923, 7.693, 3.4], [1.923, 3.846, 3.4], [5.77, 7.693, 3.4], [5.77, 3.846, 3.4], [3.846, 3.846, 4.76], [3.846, 0.0, 4.76], [0.0, 3.846, 4.76], [0.0, 0.0, 4.76], [3.867, 5.758, 6.127], [3.826, 1.936, 6.064], [7.732, 5.765, 6.116], [7.646, 1.922, 6.188], [5.815, 5.652, 7.452], [1.984, 1.988, 7.466], [1.95, 5.83, 7.508], [5.625, 1.874, 7.54], [5.616, 7.542, 8.782], [1.979, 3.902, 8.851], [2.002, 0.097, 8.838], [5.672, 3.788, 8.943], [7.615, 0.665, 9.654], [0.058, 3.216, 10.034], [3.715, 4.174, 10.437], [4.623, 6.436, 10.649], [7.087, 6.752, 11.384], [2.513, 0.25, 11.503], [5.315, 1.913, 11.578], [6.086, 4.385, 11.718], [7.746, 1.561, 12.089], [3.26, 2.736, 12.743], [0.86, 4.196, 13.031], [5.153, 7.535, 13.02], [4.22, 5.072, 13.862], [5.979, 2.561, 14.191], [7.741, 7.617, 14.346], [3.45, 0.925, 14.991], [6.817, 5.111, 15.104], [0.99, 2.388, 15.287], [4.058, 3.475, 16.163], [5.937, 0.754, 16.385], [1.63, 4.952, 16.378], [5.041, 5.913, 17.18], [6.8, 3.356, 17.407], [0.842, 0.794, 17.607], [4.272, 1.748, 18.419], [7.649, 5.936, 18.413], [1.832, 3.22, 18.635], [4.916, 4.334, 19.492], [6.797, 1.651, 19.7], [2.478, 5.784, 19.688], [5.877, 6.788, 20.448], [7.645, 4.238, 20.733], [1.654, 1.716, 20.995], [5.138, 2.647, 21.761], [0.817, 6.803, 21.662], [2.698, 4.117, 22.039]]}, "structure_relaxed_in_r2scan": {"lattice_angstrom": [[7.693, 0.0, 0.0], [0.0, 7.693, 0.0], [-1.187, 1.427, 34.931]], "species": ["Ta", "Sb", "Ta", "Sb", "Ta", "Sb", "Si", "Ta", "Ta", "Si", "Si", "Si", "Ta", "Si", "Si", "Si", "Si", "Si", "Si", "Si", "Si", "Si", "Si", "Si", "Si", "Si", "Si", "Si", "Si", "Si", "Si", "Si", "Si", "Si", "Si", "Si", "Si", "Si", "Si", "Si", "Si", "Si", "Si", "Si", "Si", "Si", "Si", "Si", "Si", "Si", "Si", "Si", "Si", "Si", "Si", "Si", "Si", "Si", "Si", "Si", "Si", "Si", "Si", "Si", "Si", "Si", "Si", "Si", "Si", "Si", "Si", "Sb", "Si", "Ta", "Ta", "Ta", "Sb", "Ta", "Sb", "Ta", "Sb", "Sb", "Ta", "Ta", "Ta", "Ta", "Sb", "Sb", "Ta", "Sb", "Sb", "Ta", "Ta", "Ta", "Ta", "Sb", "Sb", "Ta", "Sb", "Sb", "Ta", "Ta"], "cartesian_positions_angstrom": [[6.89, 3.796, -12.069], [4.507, 5.368, -11.976], [1.147, 1.16, -11.668], [8.014, 6.268, -11.338], [2.019, 3.655, -10.846], [3.804, 1.094, -10.5], [7.234, 2.252, -10.057], [2.795, 6.1, -9.764], [4.998, 3.688, -9.783], [7.259, 4.883, -9.285], [1.696, 1.882, -8.893], [5.218, 6.129, -8.98], [7.551, 7.572, -8.943], [5.73, 1.715, -8.34], [2.077, 4.162, -7.929], [2.1, 7.433, -7.708], [5.757, 3.835, -7.272], [5.707, 7.431, -7.084], [3.744, 3.848, -6.141], [3.692, 0.022, -6.029], [0.165, 3.872, -6.229], [0.118, -0.036, -6.115], [3.846, 5.77, -4.76], [3.846, 1.923, -4.76], [0.0, 5.77, -4.76], [0.0, 1.923, -4.76], [5.77, 1.923, -3.4], [5.77, 5.77, -3.4], [1.923, 1.923, -3.4], [1.923, 5.77, -3.4], [5.77, 3.846, -2.04], [5.77, 7.693, -2.04], [1.923, 3.846, -2.04], [1.923, 7.693, -2.04], [0.0, 0.0, -0.68], [0.0, 3.846, -0.68], [3.846, 0.0, -0.68], [3.846, 3.846, -0.68], [0.0, 1.923, 0.68], [0.0, 5.77, 0.68], [3.846, 1.923, 0.68], [3.846, 5.77, 0.68], [1.923, 5.77, 2.04], [1.923, 1.923, 2.04], [5.77, 5.77, 2.04], [5.77, 1.923, 2.04], [1.923, 7.693, 3.4], [1.923, 3.846, 3.4], [5.77, 7.693, 3.4], [5.77, 3.846, 3.4], [3.846, 3.846, 4.76], [3.846, 0.0, 4.76], [0.0, 3.846, 4.76], [0.0, 0.0, 4.76], [3.864, 5.755, 6.137], [3.814, 1.936, 6.048], [7.735, 5.768, 6.127], [7.63, 1.924, 6.193], [5.813, 5.675, 7.467], [1.979, 2.002, 7.455], [1.956, 5.809, 7.537], [5.592, 1.894, 7.532], [5.596, 7.569, 8.798], [1.98, 3.883, 8.89], [1.968, 0.107, 8.834], [5.678, 3.806, 8.951], [7.595, 0.695, 9.677], [0.021, 3.161, 10.002], [3.726, 4.151, 10.509], [4.63, 6.444, 10.71], [7.046, 6.727, 11.43], [2.574, 0.309, 11.498], [5.33, 1.898, 11.613], [6.088, 4.403, 11.762], [7.764, 1.522, 12.121], [3.289, 2.733, 12.822], [0.879, 4.152, 13.039], [5.205, 7.518, 13.118], [4.232, 5.081, 13.905], [6.0, 2.559, 14.173], [7.797, 7.6, 14.388], [3.494, 0.932, 15.052], [6.853, 5.117, 15.124], [1.055, 2.376, 15.293], [4.095, 3.481, 16.214], [5.99, 0.764, 16.422], [1.668, 4.936, 16.408], [5.088, 5.909, 17.21], [6.844, 3.345, 17.425], [0.904, 0.786, 17.631], [4.313, 1.731, 18.446], [7.689, 5.923, 18.428], [1.904, 3.211, 18.649], [4.935, 4.309, 19.518], [6.838, 1.637, 19.71], [2.52, 5.763, 19.72], [5.934, 6.78, 20.466], [7.677, 4.215, 20.762], [1.678, 1.701, 21.028], [5.201, 2.623, 21.798], [0.848, 6.758, 21.672], [2.767, 4.093, 22.055]]}}], "notes_on_the_results": {"notes": ["the search could add or remove atoms at the chemical potentials given, as if from a reservoir, and the interface energy includes what that gained; had the two crystals been their only source, with pure elements left over, the same cells would give 1.36 J/m², or less if those elements reacted in turn"]}, "run_times": ["structure search with the learned potential PET-MAD (102 atoms): 479 s on 16 vCPUs (AMD EPYC).", "r²SCAN relaxation in our DFT code (102 atoms): 82 s on 16 vCPUs (AMD EPYC).", "r²SCAN single point in our DFT code (102 atoms): 288 s on 16 vCPUs (AMD EPYC)."]}